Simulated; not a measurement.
{"property": "core-level binding energies and their shifts (XPS)", "surface": "Mo(110), with half a layer of O in threefold hollows (2×1)", "species": "MgCp2 (bis(cyclopentadienyl)magnesium), adsorbed whole. Its Mg is bonded to 2 O of the surface; 1 of its C is bonded to 2 Mo of the surface; 1 of its H is bonded to 1 Mo of the surface. Within the adsorbate 3 Mg–C bonds opened.", "structure_from": "r²SCAN+rVV10 in our DFT code relaxed it, after a search with a learned potential. It's the lowest structure found in which the adsorbate stays whole, and its reactions, which may lead lower, weren't searched for. In that functional it lies at -1.88 eV from the clean slab and the free adsorbate.", "series": ["Core levels after adsorption of the compounds MCp2 on Mo(110), with half a layer of O in threefold hollows (2×1), changing the central atom M", "Core levels after adsorption of MgCp2 on metals with adsorbed O, changing the metal, with its usual cover of O", "Core levels after adsorption of MgCp2 on the metals, nitrides and oxides that meet in selective deposition, changing the surface"], "slab": "The slab was cut from the bulk crystal, with 4 atomic layers. The lowest 2 are held at the bulk's places. Here its cell has 64 Mo, 8 O, Mg, 10 C and 10 H in all, on 1.12 nm², which makes 0.89 of the added species per nm². The pattern of O is borrowed from W(110).", "definition": "A binding energy is the energy that takes one electron out of that atom's core shell, with the other electrons relaxed and the nuclei held, as in the main line of an X-ray photoelectron spectrum (XPS). It counts from the Fermi level. For a shift from a gas, the clean face's work function is added. A shift is this line less the other, so that a positive one is a higher binding energy. Its initial-state part is the change in the depth of the shell's Kohn–Sham level without a hole, and its final-state part is the rest, which is negative where the hole is better screened. Satellites, multiplets and vibrations are left out.", "method": "Plane-wave PAW DFT in VASP 6.6.1, in r²SCAN, RPBE and PBEsol, all on that one structure, with a cutoff of 450 eV, real-space projectors, Gaussian smearing of 0.15 eV, a Γ-centred 3×3 mesh, and the Coulomb kernel cut off across the vacuum. The PAW files are Mo_sv, O, Mg_GW, C and H. Each energy is the difference of two self-consistent total energies, with and without the hole (ΔSCF). The hole is spherical and has no spin, and the rest of the core is frozen. The runs have no spin. The electron goes to the Fermi level. Our own classical correction, for a charge and its mirror image with the calculated dipole, takes out the repulsion of the hole's periodic images. Charges are Bader's, from critic2, and count the hole's own. They're only a rough guide to a shift, since a hole makes its atom's basin swell, and the border between two atoms of one element moves easily. So a species' gain of Bader electrons overstates what the hole draws from the slab, most of all where its atom is bonded to the surface. A bond here is a distance within about 0.4 Å of the sum of two covalent radii.", "scale": "The calculation gives only differences, so each functional is made to match one measured line of each element, which no shift depends on: Mg 2p3/2 at 49.5 eV from the Fermi level in magnesium (as given by the X-Ray Data Booklet); C 1s at 290.84 eV in CH4 gas (as given by Wang and Chong, 2025); Mo 3d5/2 at 227.9 eV from the Fermi level in molybdenum (as given by the X-Ray Data Booklet); O 1s at 539.9 eV in H2O gas (as given by Ozaki et al., 2016).", "known_errors": "Our lab check was on faces of metals, clean and with atoms or small molecules. r²SCAN missed 19 measured shifts of the substrate's own top atoms by 0.07 eV on average, or 20% of their mean size (RPBE by 0.06 eV and PBEsol by 0.06 eV), and by 0.1 at most, and had the right sign in 15 of the 15 of 0.2 eV or more. It missed 34 binding energies by 0.20 eV on average, or 0.05% (RPBE by 0.26 eV and PBEsol by 0.27 eV), and by 0.7 at most. In a change of those from one species or surface to another it missed by 0.29 eV, or 23% of the changes' mean size. That met our own marks. It had no case like this one, with such a species on this sort of substrate, so these values' errors may be larger. The scale of Mg is set in a metallic crystal, and carries over to other materials less well. On such scales r²SCAN's binding energies of gases were off from measurements by -0.1 to +0.1 eV for Sn, -1.2 to -0.3 eV for Ti, -1.1 to -0.3 eV for Cr, +0.3 to +0.4 eV for Fe and +0.2 to +0.9 eV for Co (at most 0.3%), and no other element was tested. A distance between such a line and another element's has that error too, and shifts between like compounds should be surer. On the molecules by which we chose the PAW files, r²SCAN's shifts differed on average from those of all-electron PySCF, whose whole core relaxes, by 0.29 eV for Mg (12%; 4 molecules; 0.07 eV in the final-state part alone), 0.05 eV for C (1%; 10 molecules; 0.03 eV in the final-state part alone), 0.17 eV for Mo (3%; 4 molecules; 0.04 eV in the final-state part alone) and 0.03 eV for O (2%; 8 molecules; 0.05 eV in the final-state part alone). In tests on Al, Cu or Ru, a line moved by 0.02 eV on average and 0.07 at most with the holes twice as far apart, at the same coverage (6 holes, in PBEsol); by 0.01 eV on average and 0.02 at most with a finer k-mesh (6 holes, in PBEsol); by 0.04 eV on average and 0.14 at most with a cutoff of 600 eV and exact projectors (6 holes, in r²SCAN). At the top of a tall species the holes' distance moved one by 0.11 eV. No thicker slab of a metal was tested. No shift of a surface species from a free molecule was checked against measurements, and such a one also has the error of the face's vacuum level. The lines are for this coverage, and include the field of the species in the other cells. In three PBEsol tests outside metals, a quarter of the coverage moved a line by 0.14 to 0.37 eV, or 14 to 27% of the species' change to the vacuum level. A line also depends on its structure: bonds 0.02 Å shorter moved one molecule's Hf 4f by 0.22 eV.", "doubts_on_the_structure": ["It counts as whole, but has 4 Mg–C bonds stretched by over 18%, and so has gone part of the way to a reaction."], "substrate": {"about": "Its own lines are of a hole in a supercell of 64 atoms of the bulk crystal, at the slab's calculated lattice. The scales' crystals have lattices of their own, so even a pure metal's line can differ a little from the one that sets its scale.", "binding_energy_eV": {"Mo 3d5/2": {"r²SCAN": 227.9, "RPBE": 227.9, "PBEsol": 227.9}}, "clean_face's_work_function_eV": {"r²SCAN": 5.09, "RPBE": 4.9, "PBEsol": 5.16}, "work_function_with_the_species_in_r²SCAN_eV": 4.41}, "lines": [{"line": "Mg 2p3/2", "atom": "Mg1", "which_is": "Mg in MgCp2, bonded to 6 C, and to 2 O of the surface", "atoms_like_it_with_itself": 1, "bond_lengths_ang": {"C": [2.34, 2.37, 2.39, 2.4, 2.47, 2.48], "surface O": [2.05, 2.08]}, "height_over_the_clean_face's_outermost_heavy_atom_ang": 1.7, "binding_energy_eV": {"r²SCAN": 50.72, "RPBE": 50.68, "PBEsol": 50.48}, "shifts": [{"from": "free MgCp2's Mg bonded to 10 C", "eV": {"r²SCAN": -0.85, "RPBE": -0.93, "PBEsol": -0.87}, "initial-state_part_in_r²SCAN_eV": 1.05, "final-state_part_in_r²SCAN_eV": -1.9}], "in_r²SCAN": {"bader_charge_without_and_with_the_hole_e": [1.67, 2.12], "species'_gain_of_bader_electrons_with_the_hole": 0.53, "correction_for_the_hole's_images_already_included_eV": -0.03}}, {"line": "C 1s", "atom": "C2", "which_is": "C in MgCp2, bonded to H and 2 C, and to 2 Mo of the surface", "atoms_like_it_with_itself": 1, "bond_lengths_ang": {"H": [1.1], "C": [1.46, 1.46], "surface Mo": [2.4, 2.53]}, "height_over_the_clean_face's_outermost_heavy_atom_ang": 1.1, "binding_energy_eV": {"r²SCAN": 284.08, "RPBE": 284.12, "PBEsol": 284.23}, "shifts": [{"from": "free MgCp2's C bonded to H, 2 C and Mg", "eV": {"r²SCAN": -0.8, "RPBE": -0.87, "PBEsol": -0.7}, "initial-state_part_in_r²SCAN_eV": 1.67, "final-state_part_in_r²SCAN_eV": -2.47}], "in_r²SCAN": {"bader_charge_without_and_with_the_hole_e": [-0.33, -1.25], "species'_gain_of_bader_electrons_with_the_hole": 0.63, "correction_for_the_hole's_images_already_included_eV": -0.01}}, {"line": "C 1s", "atom": "C3", "which_is": "C in MgCp2, bonded to H, 2 C and Mg", "atoms_like_it_with_itself": 5, "bond_lengths_ang": {"H": [1.08], "C": [1.41, 1.42], "Mg": [2.48]}, "height_over_the_clean_face's_outermost_heavy_atom_ang": 2.2, "binding_energy_eV": {"r²SCAN": 283.75, "RPBE": 283.77, "PBEsol": 283.81}, "shifts": [{"from": "free MgCp2's C bonded to H, 2 C and Mg", "eV": {"r²SCAN": -1.12, "RPBE": -1.22, "PBEsol": -1.12}, "initial-state_part_in_r²SCAN_eV": 0.77, "final-state_part_in_r²SCAN_eV": -1.89}], "in_r²SCAN": {"bader_charge_without_and_with_the_hole_e": [-0.21, -1.28], "species'_gain_of_bader_electrons_with_the_hole": 0.39, "range_of_the_like_atoms'_initial-state_shifts_from_this_one_eV": [-0.06, 0.07], "correction_for_the_hole's_images_already_included_eV": -0.11}}, {"line": "C 1s", "atom": "C4", "which_is": "C in MgCp2, bonded to H, 2 C and Mg", "atoms_like_it_with_itself": 1, "bond_lengths_ang": {"H": [1.08], "C": [1.39, 1.44], "Mg": [2.4]}, "height_over_the_clean_face's_outermost_heavy_atom_ang": 2.7, "binding_energy_eV": {"r²SCAN": 283.92, "RPBE": 283.9, "PBEsol": 283.99}, "shifts": [{"from": "free MgCp2's C bonded to H, 2 C and Mg", "eV": {"r²SCAN": -0.96, "RPBE": -1.08, "PBEsol": -0.94}, "initial-state_part_in_r²SCAN_eV": 1.4, "final-state_part_in_r²SCAN_eV": -2.36}], "in_r²SCAN": {"bader_charge_without_and_with_the_hole_e": [-0.21, -1.34], "species'_gain_of_bader_electrons_with_the_hole": 0.66, "correction_for_the_hole's_images_already_included_eV": -0.03}}, {"line": "C 1s", "atom": "C5", "which_is": "C in MgCp2, bonded to H and 2 C", "atoms_like_it_with_itself": 2, "bond_lengths_ang": {"H": [1.08], "C": [1.37, 1.44]}, "height_over_the_clean_face's_outermost_heavy_atom_ang": 2.8, "binding_energy_eV": {"r²SCAN": 284.0, "RPBE": 283.99, "PBEsol": 284.05}, "shifts": [{"from": "free MgCp2's C bonded to H, 2 C and Mg", "eV": {"r²SCAN": -0.88, "RPBE": -1.0, "PBEsol": -0.87}, "initial-state_part_in_r²SCAN_eV": 1.28, "final-state_part_in_r²SCAN_eV": -2.16}], "in_r²SCAN": {"bader_charge_without_and_with_the_hole_e": [-0.09, -1.25], "species'_gain_of_bader_electrons_with_the_hole": 0.59, "correction_for_the_hole's_images_already_included_eV": -0.05}}, {"line": "C 1s", "atom": "C6", "which_is": "C in MgCp2, bonded to H and 2 C", "atoms_like_it_with_itself": 1, "bond_lengths_ang": {"H": [1.08], "C": [1.39, 1.46]}, "height_over_the_clean_face's_outermost_heavy_atom_ang": 1.7, "binding_energy_eV": {"r²SCAN": 283.95, "RPBE": 283.93, "PBEsol": 284.02}, "shifts": [{"from": "free MgCp2's C bonded to H, 2 C and Mg", "eV": {"r²SCAN": -0.93, "RPBE": -1.07, "PBEsol": -0.91}, "initial-state_part_in_r²SCAN_eV": 1.69, "final-state_part_in_r²SCAN_eV": -2.62}], "in_r²SCAN": {"bader_charge_without_and_with_the_hole_e": [-0.17, -1.25], "species'_gain_of_bader_electrons_with_the_hole": 0.67, "correction_for_the_hole's_images_already_included_eV": -0.01}}, {"line": "Mo 3d5/2", "atom": "Mo7", "which_is": "surface Mo bonded to 2 O, H and 10 Mo, and to C of the species", "atoms_like_it_with_itself": 1, "bond_lengths_ang": {"O": [2.05, 2.11], "H": [2.12], "Mo": "2.56 to 3.19", "species C": [2.53]}, "height_over_the_clean_face's_outermost_heavy_atom_ang": -1.1, "binding_energy_eV": {"r²SCAN": 228.37, "RPBE": 228.33, "PBEsol": 228.33}, "shifts": [{"from": "the substrate's own line", "eV": {"r²SCAN": 0.48, "RPBE": 0.43, "PBEsol": 0.43}, "initial-state_part_in_r²SCAN_eV": 0.53, "final-state_part_in_r²SCAN_eV": -0.05}], "in_r²SCAN": {"bader_charge_without_and_with_the_hole_e": [0.69, 0.23], "correction_for_the_hole's_images_already_included_eV": 0.0}}, {"line": "O 1s", "atom": "O8", "which_is": "surface O bonded to 3 Mo, and to Mg of the species", "atoms_like_it_with_itself": 2, "bond_lengths_ang": {"Mo": [2.07, 2.11, 2.14], "species Mg": [2.08]}, "height_over_the_clean_face's_outermost_heavy_atom_ang": 0.1, "binding_energy_eV": {"r²SCAN": 530.38, "RPBE": 530.41, "PBEsol": 530.65}, "in_r²SCAN": {"bader_charge_without_and_with_the_hole_e": [-1.23, -0.83], "correction_for_the_hole's_images_already_included_eV": 0.0}}, {"line": "Mo 3d5/2", "atom": "Mo9", "which_is": "surface Mo bonded to O and 10 Mo, and to C of the species", "atoms_like_it_with_itself": 1, "bond_lengths_ang": {"O": [2.15], "Mo": "2.56 to 3.28", "species C": [2.4]}, "height_over_the_clean_face's_outermost_heavy_atom_ang": -1.0, "binding_energy_eV": {"r²SCAN": 228.14, "RPBE": 228.09, "PBEsol": 228.1}, "shifts": [{"from": "the substrate's own line", "eV": {"r²SCAN": 0.25, "RPBE": 0.2, "PBEsol": 0.2}, "initial-state_part_in_r²SCAN_eV": 0.39, "final-state_part_in_r²SCAN_eV": -0.14}], "in_r²SCAN": {"bader_charge_without_and_with_the_hole_e": [0.5, 0.06], "correction_for_the_hole's_images_already_included_eV": 0.0}}], "agreement_of_the_functionals": {"shifts_whose_sign_they_agree_on": 8, "shifts_whose_sign_they_disagree_on": 0, "their_mean_span": "0.11 eV, or 14% of the shifts' mean size"}, "clean_face's_top_atoms'_binding_energies_in_r²SCAN_eV": ["O bonded to 3 Mo, 0.0 Å deep: 530.12", "Mo bonded to 2 O and 10 Mo, 1.1 Å deep: 228.29", "Mo bonded to O and 10 Mo, 1.2 Å deep: 228.05", "Mo bonded to 14 Mo, 3.4 Å deep: 228.01"], "structure": {"about": "In Å, with z along the outward normal. The atoms with lines are numbered, and the rest of the species and the slab's nearest atoms follow.", "cell_ang": [[10.891, 0.0, 0.0], [-3.63, 10.268, 0.0], [0.0, 0.0, 23.0]], "atoms": ["Mg1 0.00 0.00 0.00", "C2 -3.56 0.35 -0.61", "C3 2.11 1.19 0.55", "C4 -2.12 -0.38 1.04", "C5 -2.25 1.06 1.15", "C6 -2.92 -0.81 0.00", "Mo7 -4.91 0.23 -2.75", "O8 0.07 -1.37 -1.56", "Mo9 -2.35 0.24 -2.67", "C -3.12 1.49 0.18", "H -1.76 1.67 1.89", "H -1.62 -1.03 1.75", "H -3.19 -1.84 -0.20", "H -4.66 0.26 -0.65", "H -3.45 2.51 0.04", "C 1.66 -0.87 1.45", "C 2.42 -0.19 0.47", "C 1.16 1.37 1.58", "C 0.90 0.10 2.16", "H 1.70 -1.93 1.66", "H 3.17 -0.65 -0.17", "H 2.58 1.98 -0.02", "H 0.75 2.31 1.91", "H 0.26 -0.10 3.00", "O -0.74 1.12 -1.54", "O -6.38 1.16 -1.68", "Mo 1.42 -2.36 -2.78", "Mo 0.52 0.21 -2.88", "O -5.51 -1.50 -1.69", "Mo -1.43 -2.22 -2.84", "O 3.62 3.72 -1.69", "O -1.77 3.72 -1.67", "Mo -5.84 2.77 -2.81", "Mo -4.04 -2.38 -2.82", "Mo -4.04 1.51 -5.02", "O 0.89 -3.99 -1.66", "Mo -5.87 -1.05 -5.02", "Mo -3.15 -1.02 -5.03", "Mo -3.23 2.91 -2.87", "Mo -1.31 1.53 -4.99", "Mo -7.79 0.31 -2.86", "O -4.54 -4.00 -1.68", "Mo 2.21 2.89 -2.88", "Mo -6.75 1.52 -5.01", "Mo -0.39 2.75 -2.80", "Mo -6.90 -2.26 -2.89", "Mo -0.43 -1.03 -5.00"]}, "run_times": ["the ground state of a slab in VASP, in PBEsol and then RPBE and then r²SCAN (93 atoms): 2,244 s on 16 vCPUs (AMD EPYC).", "a core hole of a slab in VASP, in PBEsol and then RPBE and then r²SCAN, 9 runs (93 atoms): 2,393 to 5,364 s each on 16 vCPUs (AMD EPYC)."]}